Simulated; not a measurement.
{"formula": "BaSrSeS", "space_group": "R3m", "property": "piezoelectric response", "method": {"name": "r²SCAN+rVV10, from the Berry phases and stresses of strained cells, the Born charges and the vibrations at Γ, at 0 K, with the response to a field in r²SCAN", "program": "dft", "known_error": "In our tests of r²SCAN on three crystals like wurtzite, d₃₃ was 2 to 20% from the measured one, and a soft crystal's coefficients, or those whose electrons' and atoms' parts largely cancel, can be much further off."}, "notes": ["The coefficients are the independent ones of one domain, in Voigt's notation, with x along a and y in the plane of a and b. e is for a held strain, and d for a free crystal. Both change sign in the inverted crystal.", "The remaining notes are on the crystal's structure and ground state.", "The gap in r²SCAN+rVV10 is typically 20 to 30% too narrow, by our tests."], "caution": "Some of these results are doubtful; see the notes after them.", "values": {"largest_longitudinal_e_C_per_m2": 0.06, "largest_longitudinal_d_pC_per_N": 0.6, "largest_shear_d_pC_per_N": 1.1, "size_of_hydrostatic_d_pC_per_N": 0.4, "largest_longitudinal_g_mV_m_per_N": 6.5, "largest_thickness_coupling_k2_percent": 0.0, "largest_shear_thickness_coupling_k2_percent": 0.0, "largest_clamped_film_e31f_C_per_m2": 0.04, "largest_harvesting_figure_GPa": 0.01, "e_C_per_m2": {"e15": 0.03, "e22": -0.03, "e31": 0.03, "e33": -0.01}, "d_pC_per_N": {"d15": 0.6, "d22": -0.4, "d31": 0.5, "d33": -0.5}, "elastic_constants_GPa": {"C11": 81.1, "C12": 24.7, "C13": 33.1, "C33": 75.2, "C44": 37.7, "C14": 11.8}}, "structure": {"cell": {"a": 4.46, "c": 21.925}, "sites": [["Ba", "3a", 0, 0, 0], ["Sr", "3a", 0, 0, 0.4946], ["Se", "3a", 0, 0, 0.2424], ["S", "3a", 0, 0, 0.7516]], "relaxed_in": "r²SCAN+rVV10", "starting_structure": "a calculated one from the Alexandria database"}, "ground_state": {"method": "r²SCAN+rVV10", "program": "dft", "energy_above_hull_meV_per_atom": 29, "magnetic_order": "none"}, "notes_on_the_results": {"notes": ["The longitudinal e is largest in size along (x, y, z) = (0.00, −0.89, 0.45), at +0.06 C/m². Of that, −0.01 comes from the electrons with the atoms held, and +0.07 from the atoms' shifts, to which the vibration at 170 cm⁻¹ (88% S, by kinetic energy) gives +0.10.", "A plate's most nearly longitudinal thickness vibration has a coupling k² of under 0.1%, however the plate is cut. A shear thickness vibration's k² is under 0.1% in any cut.", "In a film that its substrate holds in the plane, the transverse coefficient e₃₁,f, which is the charge on its faces for a stretch in the plane, is up to 0.04 C/m² in size, with the film's normal along (x, y, z) = (0.00, 0.26, 0.96). The harvesting figure e₃₁,f²/ε is under 0.1 GPa.", "In size, the largest longitudinal d is 0.6 pC/N, along (x, y, z) = (0.00, −0.93, 0.37). The largest voltage coefficient g of a plate with electrodes on its faces, which is d over the free crystal's permittivity, both along its normal, is 6.5 mV m/N, along (x, y, z) = (0.00, −0.93, 0.37). The largest shear coefficient of any cut is 1.1 pC/N in size, with the field along (x, y, z) = (0.00, −0.58, 0.82), and the shear in a plane that contains the field. The hydrostatic coefficient, which is the polarisation that an equal pressure on all sides gives, is 0.4 pC/N in size. For a field along the polar axis, in whichever sense gives the larger result, the least of the three principal strain coefficients is −0.5 pC/N. That is no further from zero than its error of 0.8 pC/N, so its sign isn't settled.", "No total e here reaches 0.1 C/m², and two programs' values can differ by 0.02 C/m², so e and the figures that follow from it are rough."]}, "run_times": {"this_property": ["r²SCAN+rVV10 finite-difference Γ-point phonons with their ground state (4 atoms, 108 k-points): 10 s on 16 vCPUs (AMD EPYC).", "r²SCAN DFPT permittivity and Born charges with their ground state (4 atoms, 108 k-points, further k-points of its own for the field's response): 37 s on 4 vCPUs (Intel Xeon).", "r²SCAN+rVV10 single point with Berry-phase polarisation, 5 runs (4 atoms, 6×6×6 k-mesh): 15 to 26 s each on 4 vCPUs (Intel Xeon), summing to 1.9 min.", "Together these used 13 vCPU-minutes."]}}